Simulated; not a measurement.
{"formula": "Y2Rh12As7", "space_group": "P-3", "property": "relaxed structure and formation energy", "method": {"name": "r²SCAN", "program": "dft", "known_error": "On compounds other than oxides and halides in our tests, it missed measured formation enthalpies by 0.06 eV per atom and volumes by 1.6% on average. Its competing phases and elements may have used any of our builds. Put on one zero, their energies agreed within 0.13 meV per atom in nine of ten, but about one magnetic run in fifty ended in another state."}, "notes": ["A learned potential took the relaxation's first steps, and DFT finished it. No distortion of lower symmetry was looked for, except any that an order of spins or orbitals brings, so the crystal may be unstable against one.", "The hull is built from a list of measured and predicted phases of these elements, in the same method. Most of those were relaxed by a learned potential and then loosely by DFT, which in a few left the potential's cell as it was.", "In our tests the cohesive energies of 22 transition metals missed by 0.4 eV per atom on average, and a compound carries its elements' errors in proportion.", "The states at the Fermi level are averaged over about 0.1 eV.", "A label such as Rh1 counts that element's sites, in the structure's order.", "The formation energy is relative to hcp Y (ferromagnetic in r²SCAN, unlike the real metal; the moments lower that metal by about 40 meV per Y atom), fcc Rh and black As (not its usual form).", "Our list of phases has no other structure of this formula, so none was compared."], "values": {"formation_energy_eV_per_atom": -0.761, "energy_above_hull_meV_per_atom": 4, "cohesive_energy_eV_per_atom": 5.22, "band_gap_eV": 0.0, "states_at_fermi_level_per_eV_per_atom": 0.67, "unenhanced_sommerfeld_coefficient_mJ_per_K2_per_mol_of_atoms": 1.57, "density_g_per_cm3": 9.74, "volume_Å3_per_atom": 15.73, "magnetic_order": "none", "dimensions_of_bonding": 3, "is_polar": false, "nearest_neighbours_Å": {"Rh–As": 2.4, "Y–As": 3.07}, "neighbours": {"Y": "6 As (3 at 3.07 and 3 at 3.09 Å) and 12 Rh at 3.12 to 3.52 Å [YAs₆ trigonal prism]", "Rh1": "4 As (1 at 2.40, 1 at 2.42 and 2 at 2.60 Å), 5 Rh at 2.81 to 2.90 Å and 3 Y (1 at 3.12, 1 at 3.13 and 1 at 3.52 Å) [RhAs₄ tetrahedron, angles 97 to 118°]", "Rh2": "4 As at 2.42 to 2.53 Å, 7 Rh at 2.86 to 3.01 Å and 1 Y at 3.45 Å", "As1": "6 Rh at 2.47 Å", "As2": "7 Rh at 2.40 to 2.60 Å and 2 Y at 3.07 and 3.09 Å"}, "shortest_distances_of_other_pairs_Å": {"Y–Y": 3.9}, "lowest_mixture_of_other_formulas": [{"formula": "Y6Rh20As13", "space_group": "P-3", "share_of_atoms": 0.619, "formation_energy_eV_per_atom": -0.912, "structure_is_by_analogy": true}, {"formula": "Rh2As", "space_group": "Fm-3m", "share_of_atoms": 0.381, "formation_energy_eV_per_atom": -0.525, "structure_is_from": "the Materials Project"}], "energy_above_that_mixture_meV_per_atom": 4}, "structure": {"cell": {"a": 9.883, "c": 3.905}, "sites": [["Y", "2d", "1/3", "2/3", 0.2526], ["Rh", "6g", 0.066, 0.4478, 0.7507], ["Rh", "6g", 0.114, 0.2638, 0.254], ["As", "1a", 0, 0, 0], ["As", "6g", 0.1183, 0.7128, 0.7492]], "relaxed_in": "r²SCAN", "before_relaxation": {"source": "a calculated one from the Alexandria database", "space_group": "P-3", "cell": {"a": 9.977, "c": 3.926}, "sites": [["Y", "2d", "1/3", "2/3", 0.251], ["Rh", "6g", 0.0663, 0.4477, 0.7502], ["Rh", "6g", 0.1149, 0.2637, 0.2528], ["As", "1a", 0, 0, 0], ["As", "6g", 0.1178, 0.7122, 0.7491]]}}, "notes_on_the_results": {"notes": ["Through its 6 As, Y shares faces with 2 Y, edges with 12 Rh, and corners with 18 Rh. Through its 4 As, Rh1 shares edges with 3 Y and 5 Rh, and corners with 2 Y and 14 Rh (Rh–As–Rh 97 to 144°). Through its 4 As, Rh2 shares edges with 1 Y and 5 Rh, and corners with 4 Y and 13 Rh (Rh–As–Rh 74 to 180°).", "The relaxed crystal is itself among the listed phases, one built by analogy with a form of Dy₂Rh₁₂As₇.", "No lower state came from starting with parallel or opposed spins."]}, "run_times": {"relaxation_and_ground_state": ["The learned potential PET-MAD, first guess at the structure, which DFT may not use (21 atoms): 12 s on 4 vCPUs (AMD EPYC).", "r²SCAN single point, 2 runs (21 atoms): 31 s (96 k-points, light settings) and 53 s (36 k-points, spin-polarised) on 4 vCPUs (Intel Xeon).", "r²SCAN single point, 10 runs: from 9 s (21 atoms, 96 k-points, spin-polarised, light settings) to 2.0 min (42 atoms, 48 k-points, spin-polarised, light settings) on 16 vCPUs, summing to 5.2 min.", "r²SCAN relaxation (21 atoms, 144 k-points, 5 steps): 24 s on 16 vCPUs (Intel Xeon).", "r²SCAN single point with band energies (21 atoms, 160 k-points, bands at 128 k-points): 25 s on 16 vCPUs (Intel Xeon).", "Together these used 1.7 vCPU-hours."]}}